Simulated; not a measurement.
{"formula": "CsRbWS4", "space_group": "P2_1/m", "property": "electric field gradients and quadrupole couplings", "method": {"name": "r²SCAN+rVV10", "program": "dft", "known_error": "In our tests on 74 crystals, 83 quadrupole couplings of various elements lay typically 10% from the measured ones, and within 25% four times in five, though small ones can be far off."}, "notes": ["The gradients are for atoms at rest. Vzz is the tensor's principal value of largest size. A coupling is the size of eQVzz/h, for the isotope's tabulated quadrupole moment Q (Stone, IAEA, INDC(NDS)-0833, 2021). A site's number counts its element's sites in the structure's order.", "Spin–orbit coupling is left out, which can move the gradients at and beside W. In our tests it moved some heavy elements' by next to nothing, and Bi's in Bi₂Se₃ by over half.", "We haven't compared a gradient at W with measurement, so the known error doesn't cover it.", "The remaining notes are on the crystal's structure and ground state.", "The gap in r²SCAN+rVV10 is typically 20 to 30% too narrow, by our tests."], "caution": "Some of these results are doubtful; see the notes after them.", "values": {"sites": {"Cs": {"Vzz_1e21_V_per_m2": 2.36, "asymmetry": 0.8, "isotope": "133Cs", "quadrupole_coupling_size_MHz": 0.195, "highest_NQR_line_MHz": 0.039}, "Rb": {"Vzz_1e21_V_per_m2": -2.82, "asymmetry": 0.96, "Vzz_axis": "at 16° to its shortest bond (to S)", "isotope": "87Rb", "quadrupole_coupling_size_MHz": 9.09, "highest_NQR_line_MHz": 5.19}, "W": {"Vzz_1e21_V_per_m2": -2.46, "asymmetry": 0.28}, "S1": {"Vzz_1e21_V_per_m2": 1.71, "asymmetry": 0.44, "isotope": "33S", "quadrupole_coupling_size_MHz": 2.87, "highest_NQR_line_MHz": 1.48}, "S2": {"Vzz_1e21_V_per_m2": 1.2, "asymmetry": 0.65, "isotope": "33S", "quadrupole_coupling_size_MHz": 2.01, "highest_NQR_line_MHz": 1.08}, "S3": {"Vzz_1e21_V_per_m2": -0.28, "asymmetry": 0.23, "isotope": "33S", "quadrupole_coupling_size_MHz": 0.476, "highest_NQR_line_MHz": 0.24}}}, "structure": {"cell": {"a": 6.677, "b": 7.062, "c": 10.007, "beta": 111.05}, "sites": [["Cs", "2e", 0.1163, 0.25, 0.3883], ["Rb", "2e", 0.2972, 0.25, 0.9892], ["W", "2e", 0.6596, 0.25, 0.7727], ["S", "2e", 0.8137, 0.25, 0.0086], ["S", "2e", 0.9044, 0.25, 0.674], ["S", "4f", 0.4567, -0.001, 0.7049]], "relaxed_in": "r²SCAN+rVV10", "starting_structure": "a calculated one from the Alexandria database"}, "ground_state": {"method": "r²SCAN+rVV10", "program": "dft", "energy_above_hull_meV_per_atom": 5, "magnetic_order": "none"}, "notes_on_the_results": {"notes": ["Where the asymmetry is near 1, Vzz's sign and axis say little."]}, "run_times": {"this_property": ["r²SCAN+rVV10 single point with electric field gradients (14 atoms, 90 k-points): 8 s on 16 vCPUs (AMD EPYC)."]}}